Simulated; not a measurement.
{"formula": "Ge2TeSe", "space_group": "Pm", "property": "vacancy", "of": {"defect": "Te vacancy", "charge": 0}, "method": {"name": "r²SCAN+rVV10 supercell, relaxed in a fixed cell", "program": "dft", "known_error": "In 25 pure metals the vacancy's energy was 0.3 eV from the measured one on average and up to 1.1 eV off; no alloy or metallic compound was checked, and of magnetic compounds only two oxides, whose O vacancies were 0.3 and 0.9 eV too high."}, "notes": ["It is in a supercell of 64 atoms that repeats every 11.8 Å.", "In the compound the chemical potential of Te is at most its element's, and wherever it is lower, the vacancy costs less by as much.", "The values leave out spin–orbit coupling."], "caution": "The crystal's structure or ground state is in some doubt; see the notes after the results.", "values": {"formation_energy_with_its_atom_put_in_its_element_eV": 2.07, "the_same_with_no_atom_moved_eV": 2.48, "element_as": "trigonal Te (space group P3_121)", "change_of_net_moment_muB": 0.0}, "structure": {"cell": {"a": 4.276, "b": 4.045, "c": 5.91, "beta": 94.32}, "sites": [["Ge", "1a", 0, 0, 0], ["Ge", "1b", 0.4645, 0.5, 0.4688], ["Te", "1a", 0.9223, 0, 0.5162], ["Se", "1b", 0.3965, 0.5, 0.03]], "relaxed_in": "r²SCAN+rVV10", "starting_structure": "an ordered model of a disordered alloy, made by putting other elements into a structure from the Materials Project or the Crystallography Open Database and relaxing it with the learned potential PET-OMat"}, "ground_state": {"method": "r²SCAN+rVV10", "program": "dft", "energy_above_hull_meV_per_atom": 58, "magnetic_order": "none"}, "notes_on_the_results": {"notes": ["Relaxing moves the nearest atoms: 6 Ge by between 0.58 Å inwards and 0.07 Å outwards. The distances that shorten by 0.4 Å or more, to under 3.6 Å, are 1 Ge–Ge from 4.04 to 2.98 Å and 2 Ge–Ge from 4.24 to 3.37 Å.", "The final run's finer k-points lowered the vacancy's energy by 0.16 eV, which is included. The vacancy is set against the supercell relaxed without it, which lies 0.02 eV above the undistorted crystal. A learned potential (PET-OMat) gave DFT its first guess, and found no other low minimum by pushing the atoms around this vacancy. From the undistorted crystal, DFT reached the same energy.", "The remaining notes are on the crystal's structure and ground state.", "The ground state's bands, in r²SCAN+rVV10, touch or overlap only slightly, and that functional can close a real gap."]}, "run_times": {"this_property": ["The learned potential PET-OMat, relaxations of a supercell with a vacancy (63 atoms, 1 defect position): 73 s on 16 vCPUs (Intel Xeon).", "r²SCAN+rVV10 relaxation in a fixed cell, 3 runs (8 k-points): from 58 s (64 atoms, 5 steps) to 98 s (63 atoms, 9 steps) on 16 vCPUs (AMD EPYC), summing to 3.9 min.", "r²SCAN+rVV10 single point, 7 runs: from 29 s (63 atoms, 8 k-points) to 1.8 min (64 atoms, 32 k-points) on 16 vCPUs (AMD EPYC), summing to 9.0 min.", "r²SCAN+rVV10 single point, 2 runs (4 atoms): 8 s (128 k-points) and 15 s (512 k-points) on 4 vCPUs (AMD EPYC).", "Together these used 3.8 vCPU-hours.", "Its runs, timed or not, include those on the perfect crystal, but not any shared ones behind its element's energy."]}}